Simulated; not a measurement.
{"formula": "Be3Al2Si6O18", "space_group": "P6/mcc", "property": "relaxed structure and ground state", "method": {"name": "B3LYP", "program": "dft", "in_general": "The crystal is relaxed with density functional theory in a plane-wave PAW code, using B3LYP, a hybrid functional that was fitted to molecules, with a fifth of exact exchange, with spin. DFT starts from a learned potential's guess (PET-MAD or PET-OMat) where that lies near the starting structure, and from the starting structure too where the guess goes far. A few collinear magnetic orders are tried wherever a moment survives, and the relaxation keeps the starting symmetry unless such an order lowers it. All this is at 0 K, for perfectly ordered crystals, without zero-point energy, spin–orbit coupling, a Hubbard U or long-range dispersion forces. Here r²SCAN relaxes each crystal first and searches its magnetic orders. B3LYP then relaxes it again on a coarser k-mesh, and its energy is corrected to the usual mesh by the change that r²SCAN shows between the two. In HSE06, where we tested it, that leaves an error of about 2 meV per atom in an insulator, and up to 20 in a metal. Where both functionals give a crystal no moments and a gap of over 0.15 eV, and r²SCAN shows that the coarser mesh displaces its structure, that is corrected in the same way."}, "structure": {"cell": {"a": 9.256, "c": 9.221}, "sites": [["Be", "6f", 0.5, 0, 0.25], ["Al", "4c", "1/3", "2/3", 0.25], ["Si", "12l", 0.115, 0.3869, 0], ["O", "12l", 0.0739, 0.7641, 0], ["O", "24m", 0.1447, 0.4981, 0.1454]], "relaxed_in": "B3LYP", "starting_structure": "a measured one from the Crystallography Open Database", "before_relaxation": {"space_group": "P6/mcc", "cell": {"a": 9.208, "c": 9.188}, "sites": [["Be", "6f", 0.5, 0, 0.25], ["Al", "4c", "1/3", "2/3", 0.25], ["Si", "12l", 0.1159, 0.3876, 0], ["O", "12l", 0.0734, 0.7631, 0], ["O", "24m", 0.1456, 0.4985, 0.1453]]}}, "values": {"volume_Å3_per_atom": 11.8, "density_g_per_cm3": 2.61, "formation_energy_eV_per_atom": -3.117, "band_gap_eV": 7.5, "least_direct_gap_eV": 7.57, "magnetic_order": "none"}, "measured": ["Measured at an unlisted temperature: a = 9.208 Å and c = 9.188 Å (Hazen et al., American Mineralogist 71, 977, 1986; COD 9001018). The relaxed volume is 1.4% larger. In the measured cell, the relaxed fractional coordinates put every atom within 0.01 Å of its measured place."], "notes_on_the_results": {"notes": ["Relaxed Be₃Al₂Si₆O₁₈: space group P6/mcc, 58 atoms in the primitive cell, 11.80 Å³ per atom, 2.61 g/cm³", "Neighbours: Be has 4 O at 1.66 Å [BeO₄, with angles of 91, 109 and 131°]. Al has 6 O at 1.92 Å [AlO₆ octahedron, angles 76 to 97°]. Si has 4 O (2 at 1.60 and 2 at 1.63 Å) [SiO₄ tetrahedron]. O1 has 2 Si at 1.60 Å (168° apart). O2 has 1 Si at 1.63 Å, 1 Be at 1.66 Å and 1 Al at 1.92 Å. The shortest Be–Al distance is 2.67 Å, Be–Si 2.94 Å, Si–Si 3.19 Å and Al–Si 3.30 Å.", "Formation energy: −3.117 eV per atom, from hcp Be (space group P6_3/mmc), fcc Al (space group Fm-3m), Si (space group Fd-3m) and O₂ molecules.", "Magnetism: no moments.", "r²SCAN had relaxed the crystal to 11.68 Å³ per atom.", "Band gap (B3LYP): 7.50 eV, indirect, from K to Γ. The least direct gap is 7.57 eV, at Γ. On this structure r²SCAN's gap is 6.07 eV, and its least direct gap is 6.15 eV."]}, "run_times": {"this_calculation": ["The learned potential PET-MAD, first guess at the structure, which DFT may not use (58 atoms): 14 s on 4 vCPUs (Intel Xeon).", "r²SCAN single point, 3 runs (58 atoms): from 8 s (4×4×4 k-mesh) to 22 s (3×3×3 k-mesh, spin-polarised) on 16 vCPUs (AMD EPYC), summing to 40 s.", "r²SCAN single point (58 atoms, 2×2×2 k-mesh): 18 s on 4 vCPUs (Intel Xeon).", "r²SCAN relaxation (58 atoms, 3×3×3 k-mesh, 4 steps): 19 s on 16 vCPUs (AMD EPYC).", "B3LYP relaxation (58 atoms, 2×2×2 k-mesh, 4 steps): 8.9 min on 16 vCPUs (AMD EPYC).", "r²SCAN single point with band energies, 3 runs (58 atoms, 3×3×3 k-mesh): from 17 s (bands at 14 k-points) to 37 s (bands at 40 k-points) on 16 vCPUs (Intel Xeon), summing to 76 s.", "B3LYP single point with band energies (58 atoms, 2×2×2 k-mesh, bands at 1 k-point): 2.4 min on 16 vCPUs (Intel Xeon).", "Together these used 3.6 vCPU-hours."]}}